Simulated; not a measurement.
{"formula": "Bi6O5F8", "space_group": "P1", "property": "spin–orbit splittings at the band edges", "method": {"name": "r²SCAN with spin–orbit coupling", "program": "dft", "known_error": "In our tests on 11 semiconductors with no atom heavier than tellurium, r²SCAN's split-off energies were typically 5% under the measured ones (in Carrier and Wei, arXiv:cond-mat/0403409), while its gaps are usually too narrow, and its spin splittings have had only one test against measurement (Sakano et al., arXiv:1205.3005)."}, "notes": ["The bands, and so the gap, were made self-consistent with spin–orbit coupling, with no atom moved.", "Coordinates of k are in the reciprocal axes of the conventional cell.", "The remaining notes are on the crystal's structure and ground state.", "With spin–orbit coupling a gap in r²SCAN is usually too narrow, so it needn't be nearer the real one than the gap without."], "caution": "The crystal's structure or ground state is in some doubt; see the notes after the results.", "structure": {"cell": {"a": 3.994, "b": 5.836, "c": 12.158, "alpha": 90.26, "beta": 90.33, "gamma": 90.32}, "sites": [["Bi", "1a", 0, 0, 0], ["Bi", "1a", -0.0636, 0.002, 0.6902], ["Bi", "1a", 0.5147, 0.4517, 0.5007], ["Bi", "1a", 0.5077, 0.412, 0.1665], ["Bi", "1a", 0.4955, 0.4334, 0.8347], ["Bi", "1a", 1.0057, 0.9844, 0.3213], ["O", "1a", 0.0182, 0.2196, 0.8494], ["O", "1a", 0.5117, 0.1954, 0.325], ["O", "1a", 0.5072, 0.1957, 0.0124], ["O", "1a", 0.5336, 0.2704, 0.6702], ["O", "1a", 1.0076, 0.2017, 0.1637], ["F", "1a", 0.0292, 0.6223, 0.7544], ["F", "1a", 0.5211, 0.7909, 0.5968], ["F", "1a", 0.5111, 0.7077, 0.3413], ["F", "1a", 0.4891, 0.6874, 0.0109], ["F", "1a", 0.5526, 0.9042, 0.8131], ["F", "1a", 1.013, 0.6329, 0.4815], ["F", "1a", 1.0054, 0.1807, 0.5001], ["F", "1a", 1.0035, 0.7191, 0.1786]], "relaxed_in": "r²SCAN", "starting_structure": "a calculated one from the Materials Project"}, "values": {"r²SCAN_gap_without_the_coupling_eV": 3.43, "r²SCAN_gap_with_the_coupling_eV": 2.9, "valence_top_at": "near k = (0.04, 0, 0)", "conduction_bottom_at": "near k = (−0.02, 0.5, 0.02)", "valence_spin_splitting_meV": 7, "valence_spin_splitting_coefficient_α_eV_Å": 0.06, "conduction_spin_splitting_meV": 27, "conduction_spin_splitting_coefficient_α_eV_Å": 0.4}, "ground_state": {"method": "r²SCAN", "program": "dft", "energy_above_hull_meV_per_atom": 44, "magnetic_order": "none"}, "notes_on_the_results": {"notes": ["Without the coupling, neither edge is a threefold level that lies clear of the other bands, so no split-off energy is given.", "Spins at the valence edge: the band's two branches lie 7.0 meV apart. The edge lies 0.066 Å⁻¹ from Γ, where time reversal makes them meet, and 1.5 meV higher than the band there. Near Γ they part by 2αk, with a linear coefficient α of 0.06 eV Å roughly along [1 0 0], under 0.05 roughly along [1 −3 0], and next to nothing at right angles to both. The spins mix Rashba's pattern with Dresselhaus's. Their component along any one axis makes up at most 65% of their squared length, with each direction of k weighted by its splitting squared. Rashba's pattern makes up 45% of the spins' squared length, with the same weights.", "Spins at the conduction edge: the band's two branches lie 27 meV apart. The edge lies 0.034 Å⁻¹ from the zone-boundary point k = (0, 0.5, 0), where time reversal makes them meet, and 6.3 meV lower than the band there. Near that point they part by 2αk, with a linear coefficient α of 0.40 eV Å roughly along [1 0 0], 0.20 roughly along [2 1 3], and next to nothing at right angles to both. The spins mix Rashba's pattern with Dresselhaus's. Their component along any one axis makes up at most 86% of their squared length, with each direction of k weighted by its splitting squared. But the spin–orbit field that splits the branches keeps less to one axis than the spins do, since they follow it more fully along some axes than along others. The field's share, which is the largest α² over the sum of α² along α's three principal axes, is 80%, and counts as the overall share. Rashba's pattern makes up 25% of the spins' squared length, with the same weights.", "The remaining notes are on the crystal's structure and ground state.", "The crystal's relaxation moved far from the starting structure.", "Another structure of this formula, one from the Materials Project in space group P2_1/c, lies 10 meV per atom below the crystal.", "Without spin–orbit coupling, a wide gap in r²SCAN of an oxide of Bi is typically within about 10% of the measured edge of absorption."]}, "run_times": {"this_property": ["r²SCAN+SOC single point with band energies (19 atoms, 32 k-points, with a search for the band edges over many further k-points): 5.0 min on 16 vCPUs (Intel Xeon)."]}}